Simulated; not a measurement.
{"formula": "Fe2GaSi", "space_group": "Pm-3m", "property": "optical response and colour of a metal", "method": {"name": "r²SCAN", "program": "dft", "known_error": "In our tests on 21 metals, its reflectance near 633 nm missed the measured one by 4 percentage points in the median, but by 19 to 28 in copper, TiN and AuAl₂, and in an earlier test by 38 in VN."}, "notes": ["The spectrum is that of independent particles, without local fields or spin–orbit coupling. The free electrons' damping isn't calculated, but taken as 0.1 eV. The transitions between bands are smeared by 0.1 eV, and their lifetimes, which would smooth peaks and dips, are left out.", "A reflectance is a flat surface's at normal incidence, and the colour is that of its mirror reflection in daylight. They and ε are means over polarisations. The film is free-standing and has that mean ε, and the sunlight is AM1.5G. The sphere is far smaller than the wavelength, and a value for a range is a mean over photon energy. The dip is the lowest clear local minimum from 390 to 750 nm, and its place is only rough.", "These are the figures of the magnetic order that is given, and can change much with that order. The plasma energy and colour can be far off if the moments are false.", "The lowest plasmon is taken as the first energy at which ε₁ rises through zero with an ε₂ under 2, or under 5 if that zero is sharp. The strongest peak of energy loss can lie far higher. Over 8 eV ε₁ often grazes zero, so the plasmon can be many eV wide, and another zero could have counted. Its energy hasn't been tested against measurement.", "The remaining notes are on the crystal's structure and ground state.", "r²SCAN puts the magnetic metals Cr, Fe and Co too low in energy beside many of their compounds, so one that has been made can seem unstable, most of all where that element is among its competing phases."], "caution": "The crystal's structure or ground state is in some doubt; see the notes after the results.", "values": {"unscreened_plasma_energy_of_free_electrons_eV": 4.87, "lowest_plasmon_eV": 21.74, "interband_onset_eV": null, "reflectance_percent": {"450 nm": 41, "550 nm": 51, "633 nm": 52, "650 nm": 51}, "permittivity_at_633_nm": {"ε1": 6.5, "ε2": 23}, "dip_in_reflectance": {"wavelength_nm": 460, "reflectance_percent": 40}, "interband_ε2": {"0.5 eV": 13, "0.75 eV": 7.6, "1 eV": 5.6, "1.25 eV": 6.7, "1.5 eV": 12, "2 eV": 22, "3 eV": 16, "5 eV": 7.5}, "colour_CIELAB": {"L*": 76, "a*": 1, "b*": 8, "C*": 8}, "sunlight_absorbed_by_an_opaque_piece_percent": 49, "daylight_through_a_10_nm_film_percent": 26, "absorption_of_a_small_sphere_in_water_um2_per_um3": {"400 to 700 nm": 14, "700 to 1350 nm": 8.1}, "mean_interband_ε2_from_800_to_2500_nm": 8.1}, "structure": {"cell": {"a": 5.581}, "sites": [["Fe", "8g", 0.258, 0.258, 0.258], ["Ga", "1a", 0, 0, 0], ["Ga", "3d", 0.5, 0, 0], ["Si", "1b", 0.5, 0.5, 0.5], ["Si", "3c", 0, 0.5, 0.5]], "relaxed_in": "r²SCAN", "starting_structure": "a calculated one from the Open Quantum Materials Database"}, "ground_state": {"method": "r²SCAN", "program": "dft", "energy_above_hull_meV_per_atom": 150, "magnetic_order": "ferromagnetic", "kind_of_order_is_decided_in_this_method": false}, "notes_on_the_results": {"notes": ["The mean ε₁ first rises through zero at 1.17 eV, but with an ε₂ of 7.4 that is too damped to count as a plasmon. The lowest zero that is sharp, or has little loss, is the plasmon at 21.74 eV.", "Up to 8 eV, the mean ε₂ of the transitions between bands has local peaks of 23 at 2.0 eV, 17 at 2.9 eV and 22 at 7.3 eV. It is already over 1 at 0.3 eV, the lowest energy that is looked at, so no onset is given. A clear window, in which it stays under 1 just above the plasmon, is looked for only where the plasmon lies under 5 eV.", "Between 0.5 and 5 eV, a small sphere of it in water absorbs with its most prominent peak at 3.40 eV, where its cross-section for each volume is 46 μm² per μm³ and ε is −0.76 + 6.7i. The sphere's plasmon needs ε₁ near −3.5 and a small ε₂.", "The remaining notes are on the crystal's structure and ground state.", "The magnetic order is undecided, since the lowest states are too close to rank with confidence. DFT often gives a metal weak moments that the real one lacks, so this one's may not be real."]}, "run_times": {"this_property": ["r²SCAN single point with independent-particle optics (16 atoms, 686 k-points, 198 bands, k·p interpolation between the k-points, spin-polarised): 58 s on 16 vCPUs (AMD EPYC)."]}}